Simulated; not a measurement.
{"formula": "CaPd5P2", "space_group": "Immm", "property": "relaxed structure and formation energy", "method": {"name": "r²SCAN", "program": "dft", "known_error": "On compounds other than oxides and halides in our tests, it missed measured formation enthalpies by 0.06 eV per atom and volumes by 1.6% on average. Its competing phases and elements may have used any of our builds. Put on one zero, their energies agreed within 0.13 meV per atom in nine of ten, but about one magnetic run in fifty ended in another state."}, "notes": ["A learned potential took the relaxation's first steps, and DFT finished it. No distortion of lower symmetry was looked for, except any that an order of spins or orbitals brings, so the crystal may be unstable against one.", "The hull is built from a list of measured and predicted phases of these elements, in the same method. Most of those were relaxed by a learned potential and then loosely by DFT, which in a few left the potential's cell as it was.", "In our tests the cohesive energies of 22 transition metals missed by 0.4 eV per atom on average, and a compound carries its elements' errors in proportion.", "The states at the Fermi level are averaged over about 0.1 eV.", "A label such as Pd1 counts that element's sites, in the structure's order.", "The formation energy is relative to fcc Ca, fcc Pd (ferromagnetic in r²SCAN, unlike the real metal; the moments lower that metal by about 10 meV per Pd atom) and black P (measured enthalpies usually start from red P or else from white P, which lies higher).", "Our list of phases has no other structure of this formula, so none was compared."], "values": {"formation_energy_eV_per_atom": -0.721, "energy_above_hull_meV_per_atom": 47, "cohesive_energy_eV_per_atom": 4.39, "band_gap_eV": 0.0, "states_at_fermi_level_per_eV_per_atom": 0.61, "unenhanced_sommerfeld_coefficient_mJ_per_K2_per_mol_of_atoms": 1.44, "density_g_per_cm3": 8.01, "volume_Å3_per_atom": 16.43, "magnetic_order": "none", "dimensions_of_bonding": 3, "is_polar": false, "nearest_neighbours_Å": {"Pd–P": 2.29, "Ca–P": 3.11}, "neighbours": {"Ca": "4 P at 3.11 Å [CaP₄ square, angles 81 to 99°]", "Pd1": "2 P at 2.32 Å (180° apart) and 8 Pd at 2.84 Å", "Pd2": "3 P (1 at 2.29 and 2 at 2.59 Å) and 6 Pd at 2.75 to 2.90 Å", "P": "7 Pd (2 at 2.29, 1 at 2.32 and 4 at 2.59 Å) and 2 Ca at 3.11 Å"}, "shortest_distances_of_other_pairs_Å": {"Ca–Pd": 3.25}, "lowest_mixture_of_other_formulas": [{"formula": "CaPd4P2", "space_group": "Pnma", "share_of_atoms": 0.547, "formation_energy_eV_per_atom": -0.822, "structure_is_by_analogy": true}, {"formula": "Ca3Pd20P6", "space_group": "Fm-3m", "share_of_atoms": 0.453, "formation_energy_eV_per_atom": -0.703, "structure_is_from": "Alexandria"}], "energy_above_that_mixture_meV_per_atom": 47}, "structure": {"cell": {"a": 4.043, "b": 6.951, "c": 9.356}, "sites": [["Ca", "2a", 0, 0, 0], ["Pd", "2d", 0.5, 0, 0.5], ["Pd", "8l", 0, 0.198, 0.3452], ["P", "4j", 0.5, 0, 0.2525]], "relaxed_in": "r²SCAN", "before_relaxation": {"source": "a calculated one from the Open Quantum Materials Database", "space_group": "Immm", "cell": {"a": 4.063, "b": 6.995, "c": 9.473}, "sites": [["Ca", "2a", 0, 0, 0], ["Pd", "2d", 0.5, 0, 0.5], ["Pd", "8l", 0, 0.1985, 0.3456], ["P", "4j", 0.5, 0, 0.2533]]}}, "notes_on_the_results": {"notes": ["Through its 4 P, Ca shares edges with 2 Ca and 4 Pd, and corners with 20 Pd. Through its 2 P, Pd1 shares corners with 4 Ca and 12 Pd (Pd–P–Pd 70 to 114°). Through its 3 P, Pd2 shares edges with 1 Ca and 3 Pd, and corners with 4 Ca and 12 Pd (Pd–P–Pd 70 to 141°).", "The relaxed crystal is itself among the listed phases, one from OQMD.", "No lower state came from starting with parallel spins."]}, "run_times": {"relaxation_and_ground_state": ["The learned potential PET-MAD, first guess at the structure, which DFT may not use (8 atoms): 12 s on 4 vCPUs (AMD EPYC).", "r²SCAN single point, 5 runs (8 atoms): from 8 s (72 k-points, spin-polarised) to 21 s (720 k-points) on 4 vCPUs (AMD EPYC), summing to 68 s.", "r²SCAN relaxation (8 atoms, 288 k-points, 5 steps): 7 s on 16 vCPUs (AMD EPYC).", "r²SCAN single point with band energies (8 atoms, 360 k-points, bands at 244 k-points): 12 s on 16 vCPUs (AMD EPYC).", "Together these used 10 vCPU-minutes."]}}